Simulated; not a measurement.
{"formula": "LaGaOS2", "space_group": "Pbcm", "property": "elastic stiffness", "method": {"name": "r²SCAN, from the stresses under strains of about 1% with the atoms relaxed, at 0 K", "program": "dft", "known_error": "In our tests of r²SCAN on semiconductors and insulators without moments, the bulk modulus was typically 6% from the measured one (167 crystals), and the shear modulus 4%, mostly too high (57)."}, "notes": ["The constants are the independent ones, in Voigt's notation, with x along a and y in the plane of a and b.", "The first three moduli are a polycrystal's, as Hill's means of Reuss's and Voigt's bounds, and they give the sound speeds and the Debye temperature. The hydrostatic bulk modulus is a single crystal's, in the limit of zero pressure. The minimum conductivity is Cahill's estimate of what vibrations alone would carry in the same solid fully disordered, at high temperature, and isn't the crystal's.", "An elastically stable crystal can still have unstable vibrations.", "The remaining notes are on the crystal's structure and ground state.", "A real form can lie above another if it is made at high pressure or temperature. DFT can also misrank two forms, as r²SCAN puts rutile above anatase, and hcp Co above bcc.", "The gap in r²SCAN is typically 20 to 30% too narrow, by our tests."], "values": {"bulk_modulus_GPa": 84.9, "shear_modulus_GPa": 39.7, "young_modulus_GPa": 103, "poisson_ratio": 0.3, "elastically_stable": true, "elastic_constants_GPa": {"C11": 163, "C12": 52.2, "C13": 56.6, "C22": 133, "C23": 51.9, "C33": 150, "C44": 49.2, "C55": 19.2, "C66": 48.6}, "density_g_per_cm3": 5.16, "hydrostatic_bulk_modulus_GPa": 84.6, "bulk_modulus_bounds_GPa": [84.6, 85.3], "shear_modulus_bounds_GPa": [36.9, 42.4], "universal_anisotropy_index": 0.75, "bulk_over_shear_modulus": 2.14, "young_moduli_along_x_y_z_GPa": [132, 108, 121], "linear_compressibilities_along_x_y_z_per_TPa": [3.32, 4.74, 3.76], "longitudinal_sound_speed_km_per_s": 5.17, "transverse_sound_speed_km_per_s": 2.77, "mean_sound_speed_km_per_s": 3.1, "debye_temperature_K": 348, "minimum_lattice_thermal_conductivity_W_per_m_K": 0.85}, "structure": {"cell": {"a": 5.791, "b": 11.51, "c": 5.574}, "sites": [["La", "4d", 0.1501, 0.1075, 0.25], ["Ga", "4d", 0.4815, 0.8351, 0.25], ["O", "4c", 0.3758, 0.25, 0], ["S", "4d", 0.0999, 0.8452, 0.25], ["S", "4d", 0.3427, 0.5096, 0.25]], "relaxed_in": "r²SCAN", "starting_structure": "a calculated one from the Materials Project"}, "ground_state": {"method": "r²SCAN", "program": "dft", "energy_above_hull_meV_per_atom": 13, "magnetic_order": "none"}, "notes_on_the_results": {"notes": ["The remaining notes are on the crystal's structure and ground state.", "The crystal lies 13 meV per atom above another structure of this formula, one built by analogy with a form of LaGaOSe₂, in space group Pca2_1."]}, "run_times": {"this_property": ["r²SCAN relaxation in a fixed cell for the elastic constants, 7 runs (20 atoms, 48 k-points): from 13 s (4 steps) to 19 s (5 steps) on 16 vCPUs (AMD EPYC), summing to 2.0 min."]}}